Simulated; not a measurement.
{"formula": "Na3EuBr6", "space_group": "R3", "property": "electric field gradients and quadrupole couplings", "method": {"name": "r²SCAN+rVV10", "program": "dft", "known_error": "In our tests on 74 crystals, none a known magnet or with a U, 83 quadrupole couplings lay typically 10% from the measured ones, but small ones can be far off, and in four salts with nearly degenerate d orbitals Fe's Mössbauer splittings were mostly 1.6 to 3 times too large."}, "notes": ["The gradients are for atoms at rest. Vzz is the tensor's principal value of largest size. A coupling is the size of eQVzz/h, for the isotope's tabulated quadrupole moment Q (Stone, IAEA, INDC(NDS)-0833, 2021). A site's number counts its element's sites in the structure's order.", "Spin–orbit coupling is left out, which can move the gradients at and beside Eu. In our tests it moved some heavy elements' by next to nothing, and Bi's in Bi₂Se₃ by over half.", "The remaining notes are on the crystal's structure and ground state.", "r²SCAN puts Eu's filled 4f levels too high, which narrows the gap of a compound of divalent Eu or closes it, and its volume can be 5% too small. It also binds trivalent Eu too weakly, by about 0.6 eV for each Eu atom beyond its usual error, in our test against measurement.", "Beside the open 4f shell of trivalent Ce, Eu or Yb, the gap in r²SCAN+rVV10 usually opens at the 4f levels, and was 4 to 8 times too narrow in our tests on five oxides.", "r²SCAN+rVV10 can choose the wrong magnetic order, or give one to a crystal that really has none."], "caution": "Some of these results are doubtful; see the notes after them.", "values": {"sites": {"Na1": {"Vzz_1e21_V_per_m2": -0.083, "asymmetry": 0.58, "isotope": "23Na", "quadrupole_coupling_size_MHz": 0.209, "highest_NQR_line_MHz": 0.111}, "Na2": {"Vzz_1e21_V_per_m2": 0.079, "asymmetry": 0.49, "isotope": "23Na", "quadrupole_coupling_size_MHz": 0.198, "highest_NQR_line_MHz": 0.103}, "Na3": {"Vzz_1e21_V_per_m2": 0.135, "asymmetry": 0.28, "isotope": "23Na", "quadrupole_coupling_size_MHz": 0.34, "highest_NQR_line_MHz": 0.172}, "Eu": {"Vzz_1e21_V_per_m2": null}, "Br1": {"Vzz_1e21_V_per_m2": 9.8, "asymmetry": 0.65, "isotope": "79Br", "quadrupole_coupling_size_MHz": 73.2, "highest_NQR_line_MHz": 39.1}, "Br2": {"Vzz_1e21_V_per_m2": 8.84, "asymmetry": 0.84, "isotope": "79Br", "quadrupole_coupling_size_MHz": 66.0, "highest_NQR_line_MHz": 36.7}}}, "structure": {"cell": {"a": 7.282, "c": 19.964}, "sites": [["Na", "3a", 0, 0, 0], ["Na", "3a", 0, 0, 0.1934], ["Na", "3a", 0, 0, 0.494], ["Eu", "3a", 0, 0, 0.687], ["Br", "9b", 0.002, 0.6947, 0.5959], ["Br", "9b", 0.0275, 0.3449, 0.7627]], "relaxed_in": "r²SCAN+rVV10", "starting_structure": "a guess, made by putting other elements into another crystal's structure, and relaxing or resizing it with learned potentials"}, "ground_state": {"method": "r²SCAN+rVV10", "program": "dft", "energy_above_hull_meV_per_atom": 49, "magnetic_order": "ferromagnetic", "kind_of_order_is_decided_in_this_method": false}, "notes_on_the_results": {"notes": ["In 10²¹ V/m², Vzz comes out as +1.39 (asymmetry 0.22) at Eu. That isn't given as a value, since the f shell isn't half full, and this calculation can't be relied on for which of its orbitals are filled.", "By Löwdin's projections, Br1's p orbital along the axis of Vzz holds 1.78 electrons, and the two across it 1.88 each on average; Br2's p orbital along the axis of Vzz holds 1.79 electrons, and the two across it 1.88 each on average. These counts move charge from anions to cations, so they compare only between sites with like neighbours, and to about 0.03 electron. In our tests an imbalance of under 0.2 electron followed the gradient poorly.", "The gradients are those of the magnetic state, whose order, uneven filling of the orbitals or slight distortion can give a site a gradient or an asymmetry that the structure's symmetry forbids. Where it makes a site's atoms differ, the largest is given. Vzz runs from +7.36 to +9.80 at Br1 and from +7.43 to +8.84 at Br2. An NQR line leaves out the hyperfine field of that order, which would split it.", "Where the asymmetry is near 1, Vzz's sign and axis say little.", "The remaining notes are on the crystal's structure and ground state.", "Its Eu has a moment of about 6 μB, which marks it as trivalent, or nearly so. The real trivalent ion has no moment in its ground state, since its orbital moment, which is left out here, cancels its spin. r²SCAN+rVV10 also puts its one empty majority-spin 4f level at or just above the Fermi level, which closes any real gap or makes it far too narrow.", "The magnetic order is undecided, since the lowest states are too close to rank with confidence. The spins lie 7.2 Å or more apart and hardly couple, so they would be paramagnetic at all but the lowest temperatures.", "A distortion to a lower symmetry strains the crystal by up to 1.5% and shifts atoms by up to 0.05 Å, which is averaged out in the structure that is given."]}, "run_times": {"this_property": ["r²SCAN+rVV10 single point with electric field gradients (10 atoms, 150 k-points, spin-polarised): 1.7 min on 16 vCPUs (Intel Xeon).", "r²SCAN+rVV10 single point (10 atoms, 150 k-points, spin-polarised): 2.4 min on 16 vCPUs (Intel Xeon).", "Together these used 66 vCPU-minutes."]}}